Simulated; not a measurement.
{"material": "amorphous Al₀.₈P₀.₂O₁.₇ on Si", "family": "amorphous insulators on silicon, germanium and other cubic channels", "design": {"channel": "Si", "host": "Al", "guest": "P", "share": 0.2, "nitrogen": 0}, "what": "one cell of amorphous Al₀.₈P₀.₂O₁.₇", "formula": "Al35O75P9", "method": "Quenched from the melt with the learned potential PET-MAD, which also gave the vibrations, and relaxed with its cell in r²SCAN (our DFT code). The gap with vibrations is from one snapshot, so its difference from the gap at rest is noisy. A gap is at Γ. It passes over one filled level for every 20 anions, and up to as many empty ones that are spread over fewer than ten atoms. Our DFT code is version 0.2.0, and VASP is version 6.6.1, in our patched build r10. PET-MAD gives forces in two ways, as the gradient of its energy and by a quicker direct prediction, which needn't agree with it. This cell was quenched with the gradient, and the glasses in the method's own check against measurements with the direct forces. The optical permittivity is from r²SCAN in VASP.", "check_against_measurements": {"summary": "This method failed its check, against internal photoemission from one group on 12 channels and photoemission from seven groups on silicon. Between channels, a change in the insulator's conduction edge over the channel's valence edge was 0.68 eV off (root mean square), where 0.5 was allowed and predicting no change gives 0.70. A change of insulator was 0.69 eV off for electrons, against 0.64, and 0.87 for holes, against 0.92. Without silica, both were about twice as far off as predicting no change. Against internal photoemission, the conduction edges of insulators other than silica lay 0.5 eV too low on silicon, on average, and 0.5 eV too high on germanium. Barriers for holes were 0.7 eV too high on average, and Al₂O₃'s and HfO₂'s on silicon 0.9 to 2.3 eV too high. Nine of the alloy channels weren't compared, SiGe among them. The channel's gap, which the barrier for electrons subtracts, is unchecked, as are the density, the permittivity and the bonds.", "properties": {}}, "caveats": ["By our own rule, a cell is partly crystallised if its cations' strongest Bragg peak is over half a perfect crystal's. Glassy ones have 0.15 to 0.4 of it, and some lie between.", "The hybrid's gaps of these glasses can miss those of real films by about 2 eV either way. Silica's is 9.9 eV against a measured 8.9 (Afanas'ev and Stesmans, 2000)."], "quench_ps": 13.8, "partly_crystallised": false, "density_g_cm3": 2.537, "optical_permittivity_zz": 2.375, "gap_ev": {"r2scan": 4.442, "hse06": 5.508, "dielectric_dependent_pbe0": 7.987, "dielectric_dependent_pbe0_with_vibrations": 7.708}, "cations": {"Al": {"anions_around": 4.314, "median_bond_angstrom": 1.792}, "P": {"anions_around": 4.0, "median_bond_angstrom": 1.528}}, "largest_force_left_ev_angstrom": 0.026, "structure_from_learned_potential": {"lattice_angstrom": [[11.622, 0.0, 0.0], [0.0, 11.622, 0.0], [0.0, 0.0, 11.622]], "sites_fractional": [["O", 0.4554, 0.5857, 0.4257], ["O", 0.5355, 0.3187, 0.9029], ["O", 0.8578, 0.6021, 0.413], ["O", 0.6949, 0.1137, 0.7347], ["Al", 0.2688, 0.0367, 0.919], ["Al", 0.8835, 0.6919, 0.5341], ["Al", 0.7579, 0.3659, 0.5779], ["Al", 0.8398, 0.0897, 0.7734], ["O", 0.3367, 0.2806, 0.4936], ["O", 0.5452, 0.1305, 0.5247], ["O", 0.6437, 0.4697, 0.0521], ["Al", 0.8626, 0.6805, 0.1045], ["P", 0.7503, 0.4789, 0.9778], ["O", 0.8883, 0.7057, 0.8458], ["Al", 0.5079, 0.4299, 0.9976], ["Al", 0.6782, 0.8959, 0.0684], ["Al", 0.5925, 0.2268, 0.7946], ["O", 0.348, 0.5006, 0.2646], ["O", 0.5792, 0.3718, 0.5361], ["Al", 0.5224, 0.9653, 0.846], ["O", 0.5014, 0.7967, 0.3812], ["Al", 0.3274, 0.3644, 0.1968], ["O", 0.9209, 0.3789, 0.5697], ["Al", 0.7162, 0.1599, 0.1392], ["O", 0.1049, 0.0353, 0.8861], ["O", 0.3252, 0.4176, 0.8351], ["Al", 0.289, 0.0385, 0.1919], ["O", 0.0747, 0.5983, 0.8335], ["O", 0.6642, 0.2012, 0.2955], ["O", 0.9724, 0.1476, 0.4145], ["O", 0.8483, 0.5368, 0.038], ["O", 0.5651, 0.8508, 0.1497], ["O", 0.3221, 0.1809, 0.9066], ["Al", 0.8587, 0.1165, 0.5099], ["O", 0.7199, 0.5198, 0.6294], ["O", 0.5442, 0.7104, 0.5704], ["O", 0.923, 0.7642, 0.2198], ["O", 0.7252, 0.449, 0.3392], ["O", 0.2126, 0.0175, 0.0653], ["Al", 0.0665, 0.0416, 0.0401], ["Al", 0.6283, 0.0991, 0.4007], ["Al", 0.6333, 0.0453, 0.617], ["O", 0.6519, 0.6441, 0.3935], ["P", 0.3276, 0.5607, 0.3787], ["O", 0.7913, 0.35, 0.9516], ["O", 0.1902, 0.3187, 0.2333], ["O", 0.6449, 0.9052, 0.9155], ["O", 0.7804, 0.7851, 0.0277], ["Al", 0.7834, 0.3101, 0.3113], ["O", 0.576, 0.925, 0.6868], ["Al", 0.0526, 0.0869, 0.302], ["Al", 0.7745, 0.8224, 0.876], ["P", 0.9163, 0.313, 0.9099], ["O", 0.731, 0.0312, 0.4924], ["O", 0.5285, 0.0371, 0.307], ["O", 0.8219, 0.263, 0.1649], ["O", 0.0068, 0.7729, 0.5051], ["O", 0.8966, 0.1861, 0.88], ["Al", 0.4996, 0.1695, 0.221], ["Al", 0.5938, 0.4448, 0.6698], ["O", 0.9972, 0.9175, 0.0879], ["P", 0.0128, 0.6964, 0.897], ["O", 0.1318, 0.3042, 0.4581], ["Al", 0.9885, 0.4627, 0.6779], ["O", 0.5396, 0.1105, 0.8862], ["O", 0.2056, 0.1009, 0.3105], ["O", 0.726, 0.5283, 0.8598], ["O", 0.7904, 0.2567, 0.4664], ["O", 0.7457, 0.0204, 0.1162], ["Al", 0.4727, 0.2633, 0.5525], ["O", 0.7638, 0.6226, 0.2158], ["O", 0.0036, 0.6814, 0.0252], ["O", 0.2706, 0.4949, 0.4729], ["Al", 0.2193, 0.3646, 0.5681], ["Al", 0.4902, 0.895, 0.2638], ["O", 0.942, 0.3473, 0.306], ["O", 0.8758, 0.9457, 0.8219], ["Al", 0.9775, 0.2876, 0.164], ["O", 0.4051, 0.3515, 0.072], ["O", 0.9174, 0.5986, 0.6562], ["O", 0.2771, 0.6791, 0.3578], ["O", 0.3097, 0.6254, 0.7859], ["O", 0.9096, 0.1088, 0.6458], ["Al", 0.0309, 0.9334, 0.7962], ["Al", 0.6474, 0.7934, 0.6453], ["O", 0.9967, 0.3249, 0.0133], ["P", 0.5376, 0.6889, 0.4431], ["Al", 0.1772, 0.6102, 0.7191], ["Al", 0.2496, 0.2481, 0.3635], ["Al", 0.7864, 0.6105, 0.7437], ["O", 0.4803, 0.5188, 0.7244], ["O", 0.3975, 0.2584, 0.2881], ["O", 0.1761, 0.7293, 0.6291], ["P", 0.3911, 0.5298, 0.8217], ["Al", 0.9848, 0.3057, 0.4459], ["O", 0.076, 0.8069, 0.8642], ["O", 0.3373, 0.9092, 0.2623], ["Al", 0.4603, 0.1993, 0.9928], ["O", 0.582, 0.2095, 0.0978], ["O", 0.9501, 0.3882, 0.8087], ["O", 0.7715, 0.782, 0.5659], ["O", 0.4528, 0.5565, 0.9348], ["O", 0.0271, 0.1413, 0.1568], ["Al", 0.3272, 0.2728, 0.7842], ["P", 0.0093, 0.8597, 0.2066], ["O", 0.3751, 0.9466, 0.8672], ["O", 0.1897, 0.8738, 0.4696], ["O", 0.9904, 0.9511, 0.3008], ["P", 0.112, 0.8242, 0.565], ["O", 0.1324, 0.8158, 0.2246], ["O", 0.2182, 0.2762, 0.6883], ["Al", 0.2346, 0.8201, 0.334], ["P", 0.7561, 0.5767, 0.335], ["O", 0.6866, 0.3281, 0.7174], ["O", 0.6975, 0.7339, 0.7722], ["O", 0.0772, 0.9184, 0.6513], ["O", 0.4031, 0.1049, 0.1204], ["O", 0.4616, 0.2481, 0.7049], ["O", 0.1341, 0.4837, 0.6456]]}, "structure_after_r2scan": {"lattice_angstrom": [[11.83, 0.125, 0.313], [0.125, 11.644, -0.064], [0.313, -0.064, 11.525]], "sites_fractional": [["O", 0.4459, 0.5999, 0.4478], ["O", 0.539, 0.3216, 0.905], ["O", 0.8528, 0.6021, 0.4098], ["O", 0.6969, 0.1172, 0.7356], ["Al", 0.277, 0.0364, 0.9189], ["Al", 0.8841, 0.6929, 0.5282], ["Al", 0.7812, 0.3702, 0.5948], ["Al", 0.8394, 0.0906, 0.7711], ["O", 0.3223, 0.2562, 0.5033], ["O", 0.5446, 0.1285, 0.5287], ["O", 0.6342, 0.4796, 0.0499], ["Al", 0.8606, 0.6865, 0.1036], ["P", 0.7445, 0.4847, 0.9776], ["O", 0.8882, 0.7111, 0.8399], ["Al", 0.5041, 0.4345, 0.999], ["Al", 0.6812, 0.9026, 0.0689], ["Al", 0.5866, 0.2288, 0.7912], ["O", 0.3805, 0.5, 0.2708], ["O", 0.5321, 0.3784, 0.5256], ["Al", 0.5296, 0.968, 0.8496], ["O", 0.5025, 0.7992, 0.384], ["Al", 0.3419, 0.3656, 0.2116], ["O", 0.9319, 0.3829, 0.5769], ["Al", 0.7149, 0.1628, 0.1463], ["O", 0.1133, 0.0302, 0.8854], ["O", 0.3277, 0.4176, 0.834], ["Al", 0.2903, 0.0324, 0.1897], ["O", 0.0659, 0.5952, 0.8168], ["O", 0.6756, 0.1991, 0.3041], ["O", 0.9701, 0.1509, 0.4086], ["O", 0.8367, 0.5432, 0.0374], ["O", 0.5673, 0.8534, 0.1474], ["O", 0.3227, 0.1817, 0.9154], ["Al", 0.8559, 0.1228, 0.506], ["O", 0.7147, 0.5148, 0.6203], ["O", 0.5448, 0.7226, 0.578], ["O", 0.929, 0.7639, 0.2176], ["O", 0.7277, 0.4538, 0.3282], ["O", 0.217, 0.0135, 0.0652], ["Al", 0.0743, 0.0371, 0.0395], ["Al", 0.6271, 0.0963, 0.4004], ["Al", 0.6365, 0.0512, 0.6185], ["O", 0.6446, 0.6378, 0.4009], ["P", 0.336, 0.5573, 0.384], ["O", 0.7868, 0.3542, 0.9546], ["O", 0.2068, 0.3271, 0.2484], ["O", 0.6519, 0.9117, 0.9157], ["O", 0.7846, 0.7924, 0.0268], ["Al", 0.7842, 0.3125, 0.3156], ["O", 0.5831, 0.9313, 0.6904], ["Al", 0.0551, 0.0861, 0.2985], ["Al", 0.7792, 0.8253, 0.8729], ["P", 0.9106, 0.3144, 0.9084], ["O", 0.7335, 0.0382, 0.4893], ["O", 0.5303, 0.0353, 0.3089], ["O", 0.8187, 0.2647, 0.1637], ["O", 0.0102, 0.7661, 0.506], ["O", 0.8923, 0.1893, 0.8751], ["Al", 0.4939, 0.1602, 0.2223], ["Al", 0.5823, 0.4423, 0.6453], ["O", 0.0087, 0.9126, 0.0855], ["P", 0.0071, 0.6957, 0.888], ["O", 0.1271, 0.2984, 0.4648], ["Al", 0.9932, 0.4731, 0.684], ["O", 0.5386, 0.1136, 0.8881], ["O", 0.2038, 0.0994, 0.3067], ["O", 0.7281, 0.5283, 0.8563], ["O", 0.7971, 0.2704, 0.4722], ["O", 0.747, 0.0235, 0.1183], ["Al", 0.4574, 0.2559, 0.5547], ["O", 0.7605, 0.6388, 0.2199], ["O", 0.9983, 0.6747, 0.0166], ["O", 0.2772, 0.4828, 0.4704], ["Al", 0.2111, 0.3486, 0.577], ["Al", 0.4895, 0.8939, 0.2658], ["O", 0.9427, 0.3454, 0.3017], ["O", 0.8812, 0.9493, 0.8202], ["Al", 0.9666, 0.2824, 0.1577], ["O", 0.4089, 0.3482, 0.0766], ["O", 0.9077, 0.5977, 0.6504], ["O", 0.2759, 0.6694, 0.3545], ["O", 0.3066, 0.6223, 0.7848], ["O", 0.9063, 0.1145, 0.6395], ["Al", 0.0359, 0.9331, 0.7973], ["Al", 0.6507, 0.7989, 0.6458], ["O", 0.9895, 0.3237, 0.0085], ["P", 0.5341, 0.6946, 0.4516], ["Al", 0.1832, 0.6059, 0.7119], ["Al", 0.2488, 0.2428, 0.3682], ["Al", 0.7747, 0.6073, 0.7349], ["O", 0.4889, 0.5237, 0.7324], ["O", 0.4027, 0.2538, 0.2985], ["O", 0.1786, 0.7232, 0.6209], ["P", 0.3899, 0.5301, 0.8234], ["Al", 0.9854, 0.3079, 0.443], ["O", 0.0755, 0.8022, 0.8585], ["O", 0.3389, 0.9042, 0.26], ["Al", 0.4618, 0.2039, 0.9979], ["O", 0.5821, 0.2061, 0.105], ["O", 0.9444, 0.3915, 0.8081], ["O", 0.7716, 0.785, 0.5581], ["O", 0.4383, 0.5574, 0.941], ["O", 0.0302, 0.1414, 0.1537], ["Al", 0.3216, 0.271, 0.792], ["P", 0.017, 0.8548, 0.2044], ["O", 0.3849, 0.9456, 0.8683], ["O", 0.1879, 0.8678, 0.4618], ["O", 0.9988, 0.9492, 0.2991], ["P", 0.1129, 0.818, 0.5608], ["O", 0.1369, 0.8058, 0.2194], ["O", 0.2105, 0.2729, 0.7058], ["Al", 0.2365, 0.8101, 0.3257], ["P", 0.7535, 0.581, 0.3345], ["O", 0.6728, 0.3265, 0.6988], ["O", 0.6996, 0.7377, 0.7708], ["O", 0.078, 0.9136, 0.649], ["O", 0.4039, 0.1012, 0.1216], ["O", 0.455, 0.2418, 0.7099], ["O", 0.1373, 0.4798, 0.6432]]}, "run_times": ["r²SCAN and HSE06 on the channel's crystal in our DFT code (8 atoms): 26 s on 16 vCPUs (Intel Xeon).", "melt and quench of the insulator on the channel with PET-MAD, 10 runs (239 atoms): 562 to 1,714 s each on 16 vCPUs (AMD EPYC, Intel Xeon).", "r²SCAN relaxation of the stack in our DFT code, 10 runs (239 atoms): 91 to 303 s each on 16 vCPUs (AMD EPYC, Intel Xeon).", "melt, quench and vibrations of the glass with PET-MAD, on its energy's gradient, 6 runs (119 atoms): 1,978 to 2,913 s each on 4 vCPUs (Intel Xeon).", "r²SCAN relaxation of the glass in our DFT code, 6 runs (119 atoms): 115 to 256 s each on 16 vCPUs (AMD EPYC).", "levels of the glass in our DFT code, once with HSE06 and twice with dielectric-dependent PBE0, 6 runs (119 atoms): 164 to 231 s each on 16 vCPUs (AMD EPYC)."]}